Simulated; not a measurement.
{"formula": "BiMn2PtO8", "space_group": "Cmmm", "property": "magnetocrystalline anisotropy and orbital moments", "method": {"name": "r²SCAN with spin–orbit coupling, by second variation with a local stand-in for r²SCAN's exchange–correlation kernel in the spins' response", "program": "dft", "known_error": "On 20 ferromagnetic metals in our tests, given their measured structures and orders, it had the measured easy direction for 15 and the anisotropy constant within a factor of two for 10, but another order can reverse its sign."}, "notes": ["These values belong to the calculated collinear order, which may well not be the real one, and another order would have others.", "The finest k-mesh has 2,048 points, with 82 empty bands and a smearing of 0.1 eV.", "An element's sites are numbered as they come in the structure.", "The remaining notes are on the crystal's structure and ground state.", "r²SCAN+U can choose the wrong magnetic order, or give one to a crystal that really has none."], "caution": "The crystal's structure or ground state is in some doubt; see the notes after the results.", "structure": {"cell": {"a": 6.446, "b": 6.486, "c": 6.327}, "sites": [["Bi", "2a", 0, 0, 0], ["Mn", "4l", 0, 0.5, 0.2607], ["Pt", "2d", 0, 0, 0.5], ["O", "4i", 0, 0.3221, 0], ["O", "4j", 0, 0.3106, 0.5], ["O", "8o", 0.2035, 0, 0.2632]], "relaxed_in": "r²SCAN+U (U = 1.7 eV on Mn)", "starting_structure": "a calculated one from the Alexandria database"}, "values": {"anisotropy_constant_MJ_per_m3": null}, "ground_state": {"method": "r²SCAN+U", "program": "dft", "energy_above_hull_meV_per_atom": 93, "magnetic_order": "ferromagnetic"}, "notes_on_the_results": {"notes": ["None of the figures below is given as a value, since it is an oxide or a halide that comes out as a metal, which is often false and then spoils the anisotropy.", "Spin–orbit coupling is added to the collinear state by second variation. In r²SCAN the spin moments within atomic spheres are Mn 2.91, Pt 0.08 μB. This calculation leaves out the U, so its moments and gap differ from the ground state's. The net spin moment gives μ₀M = 0.61 T.", "The easiest direction comes out as a. Spins along b cost 0.47 meV per magnetic atom more, and along c, the hardest, 0.60. The barrier between the first two is K = 1.14 MJ/m³, to within about 0.04 from the k-points and their smearing.", "Orbital moments within atomic spheres, in second variation, with the spins along a and then along b, and positive where parallel to the atom's spin: Bi −0.002 and −0.001; Mn −0.009 and −0.006; Pt 0.041 and 0.004; O2 −0.002 and −0.002 μB.", "The remaining notes are on the crystal's structure and ground state.", "The crystal comes out as a metal with its U, which suits insulators: a U favours moments, and an order of charges or orbitals that would open a gap can be missed."]}, "run_times": {"this_property": ["r²SCAN single point with force-theorem magnetic anisotropy, 2 runs (12 atoms, 256 k-points, spin-polarised): 35 s and 77 s (2,048-point k-mesh for the non-self-consistent bands) on 16 vCPUs (AMD EPYC).", "pymatgen, Ewald sums of magnetic dipoles: 1 s on 4 vCPUs (AMD EPYC).", "Together these used 30 vCPU-minutes."]}}